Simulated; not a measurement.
{"series": "Core levels after adsorption of SiMe3(NMe2) on monoclinic HfO₂(-111)", "what_changes": "how the surface is ended", "about": "These values are gathered from the members' own records, and the series may have further members that aren't given here. A pair of members is compared in the methods that have both. The methods disagree on it if two put it in opposite orders, each by more than any stated margin, and it's otherwise too close to tell if one is within that margin. Signs are counted likewise. A percentage is null where the mean size is within the margin. Agreement between methods doesn't show that they're right.", "quantities": [{"quantity": "Si 2p3/2 binding energy from the clean face's vacuum level, in eV", "methods_and_checks": ["Plane-wave PAW DFT in VASP 6.6.1, as the difference of total energies with and without a core hole, corrected on a surface for the hole's periodic images. Each functional takes the same structure, which r²SCAN+rVV10 in our DFT code relaxed, mostly from a learned potential's proposal. Each element's binding energies are tied to one measured line, so the functionals' agreement on their size shows little, and it's their changes between members that test them. The runs have a frozen core, and on our test molecules r²SCAN's 2p shifts of Al, Si, P and S were on average 6 to 7% larger than all-electron PySCF's, by up to 0.6 eV, and some metals' were off by as large a share or more. A small shift whose initial- and final-state parts nearly cancel can be off by a larger one. A member with unlike atoms of an element gives the sort that its note names. Unless the quantity names an element, that atom can be of another element from one member to the next, as the one that binds comes first. Outside metals each face has its own zero, its vacuum level, so a change of binding energy between faces includes that of their potentials, and spectra wouldn't show it as it stands. Members can differ in their site and coverage, and their own records have the known errors."], "members": [{"member": "bare monoclinic HfO₂(-111)", "note": "2p3/2 of Si in SiMe3(NMe2), bonded to N and 3 C; its sort is unchecked against measurements", "r²SCAN": 106.24, "HSE06": 106.27, "PBEsol": 106.2}, {"member": "fluorinated monoclinic HfO₂(-111), with 18.3 F per nm²", "note": "2p3/2 of Si in SiMe3(NMe2), bonded to N and 3 C; its sort is unchecked against measurements", "r²SCAN": 108.09, "HSE06": 108.19, "PBEsol": 107.99}, {"member": "hydroxylated monoclinic HfO₂(-111), with 2.3 terminal OH and 2.3 bridging OH per nm²", "note": "2p3/2 of Si in SiMe3(NMe2), bonded to N and 3 C; its sort is unchecked against measurements", "r²SCAN": 105.92, "HSE06": 105.95, "PBEsol": 105.87}], "agreement": {"margin": 0.1, "all methods": {"on_each_member's_sign": {"agree": 3, "disagree": 0}, "on_each_pair's_order": {"agree": 3, "disagree": 0}}, "HSE06 against r²SCAN": {"on_each_member's_sign": {"agree": 3, "disagree": 0}, "on_each_pair's_order": {"agree": 3, "disagree": 0}, "mean_difference": 0.0533, "mean_absolute_difference_as_percent_of_the_mean_size": 0.0, "mean_absolute_difference_in_changes_between_members_as_percent_of_their_mean_size": 3.2}, "PBEsol against r²SCAN": {"on_each_member's_sign": {"agree": 3, "disagree": 0}, "on_each_pair's_order": {"agree": 3, "disagree": 0}, "mean_difference": -0.0633, "mean_absolute_difference_as_percent_of_the_mean_size": 0.1, "mean_absolute_difference_in_changes_between_members_as_percent_of_their_mean_size": 2.8}}}, {"quantity": "shift from free SiMe3(NMe2)'s Si bonded to N and 3 C, in eV", "methods_and_checks": ["Plane-wave PAW DFT in VASP 6.6.1, as the difference of total energies with and without a core hole, corrected on a surface for the hole's periodic images. Each functional takes the same structure, which r²SCAN+rVV10 in our DFT code relaxed, mostly from a learned potential's proposal. Each element's binding energies are tied to one measured line, so the functionals' agreement on their size shows little, and it's their changes between members that test them. The runs have a frozen core, and on our test molecules r²SCAN's 2p shifts of Al, Si, P and S were on average 6 to 7% larger than all-electron PySCF's, by up to 0.6 eV, and some metals' were off by as large a share or more. A small shift whose initial- and final-state parts nearly cancel can be off by a larger one. A member with unlike atoms of an element gives the sort that its note names. Unless the quantity names an element, that atom can be of another element from one member to the next, as the one that binds comes first. Outside metals each face has its own zero, its vacuum level, so a change of binding energy between faces includes that of their potentials, and spectra wouldn't show it as it stands. Members can differ in their site and coverage, and their own records have the known errors."], "members": [{"member": "bare monoclinic HfO₂(-111)", "note": "2p3/2 of Si in SiMe3(NMe2), bonded to N and 3 C; counted from free SiMe3(NMe2)'s Si bonded to N and 3 C; its sort is unchecked against measurements", "r²SCAN": 0.38, "HSE06": 0.39, "PBEsol": 0.34}, {"member": "fluorinated monoclinic HfO₂(-111), with 18.3 F per nm²", "note": "2p3/2 of Si in SiMe3(NMe2), bonded to N and 3 C; counted from free SiMe3(NMe2)'s Si bonded to N and 3 C; its sort is unchecked against measurements", "r²SCAN": 2.23, "HSE06": 2.31, "PBEsol": 2.13}, {"member": "hydroxylated monoclinic HfO₂(-111), with 2.3 terminal OH and 2.3 bridging OH per nm²", "note": "2p3/2 of Si in SiMe3(NMe2), bonded to N and 3 C; counted from free SiMe3(NMe2)'s Si bonded to N and 3 C; its sort is unchecked against measurements", "r²SCAN": 0.06, "HSE06": 0.07, "PBEsol": 0.01}], "agreement": {"margin": 0.1, "all methods": {"on_each_member's_sign": {"agree": 2, "disagree": 0, "too_close_to_tell": 1}, "on_each_pair's_order": {"agree": 3, "disagree": 0}}, "HSE06 against r²SCAN": {"on_each_member's_sign": {"agree": 2, "disagree": 0, "too_close_to_tell": 1}, "on_each_pair's_order": {"agree": 3, "disagree": 0}, "mean_difference": 0.0333, "mean_absolute_difference_as_percent_of_the_mean_size": 3.7, "mean_absolute_difference_in_changes_between_members_as_percent_of_their_mean_size": 3.2}, "PBEsol against r²SCAN": {"on_each_member's_sign": {"agree": 2, "disagree": 0, "too_close_to_tell": 1}, "on_each_pair's_order": {"agree": 3, "disagree": 0}, "mean_difference": -0.0633, "mean_absolute_difference_as_percent_of_the_mean_size": 7.1, "mean_absolute_difference_in_changes_between_members_as_percent_of_their_mean_size": 2.8}}}, {"quantity": "N 1s binding energy from the clean face's vacuum level, in eV", "methods_and_checks": ["Plane-wave PAW DFT in VASP 6.6.1, as the difference of total energies with and without a core hole, corrected on a surface for the hole's periodic images. Each functional takes the same structure, which r²SCAN+rVV10 in our DFT code relaxed, mostly from a learned potential's proposal. Each element's binding energies are tied to one measured line, so the functionals' agreement on their size shows little, and it's their changes between members that test them. The runs have a frozen core, and on our test molecules r²SCAN's 2p shifts of Al, Si, P and S were on average 6 to 7% larger than all-electron PySCF's, by up to 0.6 eV, and some metals' were off by as large a share or more. A small shift whose initial- and final-state parts nearly cancel can be off by a larger one. A member with unlike atoms of an element gives the sort that its note names. Unless the quantity names an element, that atom can be of another element from one member to the next, as the one that binds comes first. Outside metals each face has its own zero, its vacuum level, so a change of binding energy between faces includes that of their potentials, and spectra wouldn't show it as it stands. Members can differ in their site and coverage, and their own records have the known errors."], "members": [{"member": "bare monoclinic HfO₂(-111)", "note": "1s of N in SiMe3(NMe2), bonded to 2 C and Si, and to Hf of the surface; its sort is unchecked against measurements", "r²SCAN": 404.38, "HSE06": 404.45, "PBEsol": 404.5}, {"member": "fluorinated monoclinic HfO₂(-111), with 18.3 F per nm²", "note": "1s of N in SiMe3(NMe2), bonded to 2 C and Si, and to Hf of the surface; its sort is unchecked against measurements", "r²SCAN": 406.63, "HSE06": 406.77, "PBEsol": 406.67}, {"member": "hydroxylated monoclinic HfO₂(-111), with 2.3 terminal OH and 2.3 bridging OH per nm²", "note": "1s of N in SiMe3(NMe2), bonded to 2 C and Si, and to Hf of the surface; its sort is unchecked against measurements", "r²SCAN": 404.13, "HSE06": 404.21, "PBEsol": 404.23}], "agreement": {"margin": 0.1, "all methods": {"on_each_member's_sign": {"agree": 3, "disagree": 0}, "on_each_pair's_order": {"agree": 3, "disagree": 0}}, "HSE06 against r²SCAN": {"on_each_member's_sign": {"agree": 3, "disagree": 0}, "on_each_pair's_order": {"agree": 3, "disagree": 0}, "mean_difference": 0.0967, "mean_absolute_difference_as_percent_of_the_mean_size": 0.0, "mean_absolute_difference_in_changes_between_members_as_percent_of_their_mean_size": 2.8}, "PBEsol against r²SCAN": {"on_each_member's_sign": {"agree": 3, "disagree": 0}, "on_each_pair's_order": {"agree": 3, "disagree": 0}, "mean_difference": 0.0867, "mean_absolute_difference_as_percent_of_the_mean_size": 0.0, "mean_absolute_difference_in_changes_between_members_as_percent_of_their_mean_size": 3.2}}}, {"quantity": "shift from free SiMe3(NMe2)'s N bonded to 2 C and Si, in eV", "methods_and_checks": ["Plane-wave PAW DFT in VASP 6.6.1, as the difference of total energies with and without a core hole, corrected on a surface for the hole's periodic images. Each functional takes the same structure, which r²SCAN+rVV10 in our DFT code relaxed, mostly from a learned potential's proposal. Each element's binding energies are tied to one measured line, so the functionals' agreement on their size shows little, and it's their changes between members that test them. The runs have a frozen core, and on our test molecules r²SCAN's 2p shifts of Al, Si, P and S were on average 6 to 7% larger than all-electron PySCF's, by up to 0.6 eV, and some metals' were off by as large a share or more. A small shift whose initial- and final-state parts nearly cancel can be off by a larger one. A member with unlike atoms of an element gives the sort that its note names. Unless the quantity names an element, that atom can be of another element from one member to the next, as the one that binds comes first. Outside metals each face has its own zero, its vacuum level, so a change of binding energy between faces includes that of their potentials, and spectra wouldn't show it as it stands. Members can differ in their site and coverage, and their own records have the known errors."], "members": [{"member": "bare monoclinic HfO₂(-111)", "note": "1s of N in SiMe3(NMe2), bonded to 2 C and Si, and to Hf of the surface; counted from free SiMe3(NMe2)'s N bonded to 2 C and Si; its sort is unchecked against measurements", "r²SCAN": 0.64, "HSE06": 0.68, "PBEsol": 0.61}, {"member": "fluorinated monoclinic HfO₂(-111), with 18.3 F per nm²", "note": "1s of N in SiMe3(NMe2), bonded to 2 C and Si, and to Hf of the surface; counted from free SiMe3(NMe2)'s N bonded to 2 C and Si; its sort is unchecked against measurements", "r²SCAN": 2.89, "HSE06": 3.01, "PBEsol": 2.78}, {"member": "hydroxylated monoclinic HfO₂(-111), with 2.3 terminal OH and 2.3 bridging OH per nm²", "note": "1s of N in SiMe3(NMe2), bonded to 2 C and Si, and to Hf of the surface; counted from free SiMe3(NMe2)'s N bonded to 2 C and Si; its sort is unchecked against measurements", "r²SCAN": 0.4, "HSE06": 0.44, "PBEsol": 0.35}], "agreement": {"margin": 0.1, "all methods": {"on_each_member's_sign": {"agree": 3, "disagree": 0}, "on_each_pair's_order": {"agree": 3, "disagree": 0}}, "HSE06 against r²SCAN": {"on_each_member's_sign": {"agree": 3, "disagree": 0}, "on_each_pair's_order": {"agree": 3, "disagree": 0}, "mean_difference": 0.0667, "mean_absolute_difference_as_percent_of_the_mean_size": 5.1, "mean_absolute_difference_in_changes_between_members_as_percent_of_their_mean_size": 3.2}, "PBEsol against r²SCAN": {"on_each_member's_sign": {"agree": 3, "disagree": 0}, "on_each_pair's_order": {"agree": 3, "disagree": 0}, "mean_difference": -0.0633, "mean_absolute_difference_as_percent_of_the_mean_size": 4.8, "mean_absolute_difference_in_changes_between_members_as_percent_of_their_mean_size": 3.2}}}, {"quantity": "C 1s binding energy from the clean face's vacuum level, in eV", "methods_and_checks": ["Plane-wave PAW DFT in VASP 6.6.1, as the difference of total energies with and without a core hole, corrected on a surface for the hole's periodic images. Each functional takes the same structure, which r²SCAN+rVV10 in our DFT code relaxed, mostly from a learned potential's proposal. Each element's binding energies are tied to one measured line, so the functionals' agreement on their size shows little, and it's their changes between members that test them. The runs have a frozen core, and on our test molecules r²SCAN's 2p shifts of Al, Si, P and S were on average 6 to 7% larger than all-electron PySCF's, by up to 0.6 eV, and some metals' were off by as large a share or more. A small shift whose initial- and final-state parts nearly cancel can be off by a larger one. A member with unlike atoms of an element gives the sort that its note names. Unless the quantity names an element, that atom can be of another element from one member to the next, as the one that binds comes first. Outside metals each face has its own zero, its vacuum level, so a change of binding energy between faces includes that of their potentials, and spectra wouldn't show it as it stands. Members can differ in their site and coverage, and their own records have the known errors."], "members": [{"member": "bare monoclinic HfO₂(-111)", "note": "1s of C in SiMe3(NMe2), bonded to 3 H and N; the mean of 1 at 290.77 and 1 at 291.03 in r²SCAN; its sort is unchecked against measurements", "r²SCAN": 290.9, "HSE06": 290.93, "PBEsol": 290.84}, {"member": "fluorinated monoclinic HfO₂(-111), with 18.3 F per nm²", "note": "1s of C in SiMe3(NMe2), bonded to 3 H and N; its sort is unchecked against measurements", "r²SCAN": 292.69, "HSE06": 292.79, "PBEsol": 292.57}, {"member": "hydroxylated monoclinic HfO₂(-111), with 2.3 terminal OH and 2.3 bridging OH per nm²", "note": "1s of C in SiMe3(NMe2), bonded to 3 H and N; its sort is unchecked against measurements", "r²SCAN": 290.48, "HSE06": 290.52, "PBEsol": 290.42}], "agreement": {"margin": 0.1, "all methods": {"on_each_member's_sign": {"agree": 3, "disagree": 0}, "on_each_pair's_order": {"agree": 3, "disagree": 0}}, "HSE06 against r²SCAN": {"on_each_member's_sign": {"agree": 3, "disagree": 0}, "on_each_pair's_order": {"agree": 3, "disagree": 0}, "mean_difference": 0.0567, "mean_absolute_difference_as_percent_of_the_mean_size": 0.0, "mean_absolute_difference_in_changes_between_members_as_percent_of_their_mean_size": 3.2}, "PBEsol against r²SCAN": {"on_each_member's_sign": {"agree": 3, "disagree": 0}, "on_each_pair's_order": {"agree": 3, "disagree": 0}, "mean_difference": -0.08, "mean_absolute_difference_as_percent_of_the_mean_size": 0.0, "mean_absolute_difference_in_changes_between_members_as_percent_of_their_mean_size": 2.7}}}, {"quantity": "shift from free SiMe3(NMe2)'s C bonded to 3 H and N, in eV", "methods_and_checks": ["Plane-wave PAW DFT in VASP 6.6.1, as the difference of total energies with and without a core hole, corrected on a surface for the hole's periodic images. Each functional takes the same structure, which r²SCAN+rVV10 in our DFT code relaxed, mostly from a learned potential's proposal. Each element's binding energies are tied to one measured line, so the functionals' agreement on their size shows little, and it's their changes between members that test them. The runs have a frozen core, and on our test molecules r²SCAN's 2p shifts of Al, Si, P and S were on average 6 to 7% larger than all-electron PySCF's, by up to 0.6 eV, and some metals' were off by as large a share or more. A small shift whose initial- and final-state parts nearly cancel can be off by a larger one. A member with unlike atoms of an element gives the sort that its note names. Unless the quantity names an element, that atom can be of another element from one member to the next, as the one that binds comes first. Outside metals each face has its own zero, its vacuum level, so a change of binding energy between faces includes that of their potentials, and spectra wouldn't show it as it stands. Members can differ in their site and coverage, and their own records have the known errors."], "members": [{"member": "bare monoclinic HfO₂(-111)", "note": "1s of C in SiMe3(NMe2), bonded to 3 H and N; the mean of 1 at -0.40 and 1 at -0.13 in r²SCAN; counted from free SiMe3(NMe2)'s C bonded to 3 H and N; its sort is unchecked against measurements", "r²SCAN": -0.26, "HSE06": -0.25, "PBEsol": -0.3}, {"member": "fluorinated monoclinic HfO₂(-111), with 18.3 F per nm²", "note": "1s of C in SiMe3(NMe2), bonded to 3 H and N; counted from free SiMe3(NMe2)'s C bonded to 3 H and N; its sort is unchecked against measurements", "r²SCAN": 1.53, "HSE06": 1.61, "PBEsol": 1.43}, {"member": "hydroxylated monoclinic HfO₂(-111), with 2.3 terminal OH and 2.3 bridging OH per nm²", "note": "1s of C in SiMe3(NMe2), bonded to 3 H and N; counted from free SiMe3(NMe2)'s C bonded to 3 H and N; its sort is unchecked against measurements", "r²SCAN": -0.68, "HSE06": -0.65, "PBEsol": -0.73}], "agreement": {"margin": 0.1, "all methods": {"on_each_member's_sign": {"agree": 3, "disagree": 0}, "on_each_pair's_order": {"agree": 3, "disagree": 0}}, "HSE06 against r²SCAN": {"on_each_member's_sign": {"agree": 3, "disagree": 0}, "on_each_pair's_order": {"agree": 3, "disagree": 0}, "mean_difference": 0.04, "mean_absolute_difference_as_percent_of_the_mean_size": 4.9, "mean_absolute_difference_in_changes_between_members_as_percent_of_their_mean_size": 3.2}, "PBEsol against r²SCAN": {"on_each_member's_sign": {"agree": 3, "disagree": 0}, "on_each_pair's_order": {"agree": 3, "disagree": 0}, "mean_difference": -0.0633, "mean_absolute_difference_as_percent_of_the_mean_size": 7.7, "mean_absolute_difference_in_changes_between_members_as_percent_of_their_mean_size": 2.7}}}, {"quantity": "shift from free SiMe3(NMe2)'s C bonded to 3 H and Si, in eV", "methods_and_checks": ["Plane-wave PAW DFT in VASP 6.6.1, as the difference of total energies with and without a core hole, corrected on a surface for the hole's periodic images. Each functional takes the same structure, which r²SCAN+rVV10 in our DFT code relaxed, mostly from a learned potential's proposal. Each element's binding energies are tied to one measured line, so the functionals' agreement on their size shows little, and it's their changes between members that test them. The runs have a frozen core, and on our test molecules r²SCAN's 2p shifts of Al, Si, P and S were on average 6 to 7% larger than all-electron PySCF's, by up to 0.6 eV, and some metals' were off by as large a share or more. A small shift whose initial- and final-state parts nearly cancel can be off by a larger one. A member with unlike atoms of an element gives the sort that its note names. Unless the quantity names an element, that atom can be of another element from one member to the next, as the one that binds comes first. Outside metals each face has its own zero, its vacuum level, so a change of binding energy between faces includes that of their potentials, and spectra wouldn't show it as it stands. Members can differ in their site and coverage, and their own records have the known errors."], "members": [{"member": "bare monoclinic HfO₂(-111)", "note": "1s of C in SiMe3(NMe2), bonded to 3 H and Si; counted from free SiMe3(NMe2)'s C bonded to 3 H and Si (the one at 289.62 eV in r²SCAN, 1.88 Å from its heavy neighbour); its sort is unchecked against measurements. Of its like atoms that share a line, only the one with the hole gives the shift. They differ in the gas, so a step to another member can include a change of atom.", "r²SCAN": 0.3, "HSE06": 0.3, "PBEsol": 0.26}, {"member": "fluorinated monoclinic HfO₂(-111), with 18.3 F per nm²", "note": "1s of C in SiMe3(NMe2), bonded to 3 H and Si; counted from free SiMe3(NMe2)'s C bonded to 3 H and Si; its sort is unchecked against measurements", "r²SCAN": 1.62, "HSE06": 1.68, "PBEsol": 1.5}, {"member": "hydroxylated monoclinic HfO₂(-111), with 2.3 terminal OH and 2.3 bridging OH per nm²", "note": "1s of C in SiMe3(NMe2), bonded to 3 H and Si; counted from free SiMe3(NMe2)'s C bonded to 3 H and Si; its sort is unchecked against measurements", "r²SCAN": -0.13, "HSE06": -0.12, "PBEsol": -0.18}], "agreement": {"margin": 0.1, "all methods": {"on_each_member's_sign": {"agree": 3, "disagree": 0}, "on_each_pair's_order": {"agree": 3, "disagree": 0}}, "HSE06 against r²SCAN": {"on_each_member's_sign": {"agree": 3, "disagree": 0}, "on_each_pair's_order": {"agree": 3, "disagree": 0}, "mean_difference": 0.0233, "mean_absolute_difference_as_percent_of_the_mean_size": 3.4, "mean_absolute_difference_in_changes_between_members_as_percent_of_their_mean_size": 3.4}, "PBEsol against r²SCAN": {"on_each_member's_sign": {"agree": 3, "disagree": 0}, "on_each_pair's_order": {"agree": 3, "disagree": 0}, "mean_difference": -0.07, "mean_absolute_difference_as_percent_of_the_mean_size": 10.2, "mean_absolute_difference_in_changes_between_members_as_percent_of_their_mean_size": 4.6}}}, {"quantity": "shift from the substrate's own line, of a surface atom that the species has changed, in eV", "methods_and_checks": ["Plane-wave PAW DFT in VASP 6.6.1, as the difference of total energies with and without a core hole, corrected on a surface for the hole's periodic images. Each functional takes the same structure, which r²SCAN+rVV10 in our DFT code relaxed, mostly from a learned potential's proposal. Each element's binding energies are tied to one measured line, so the functionals' agreement on their size shows little, and it's their changes between members that test them. The runs have a frozen core, and on our test molecules r²SCAN's 2p shifts of Al, Si, P and S were on average 6 to 7% larger than all-electron PySCF's, by up to 0.6 eV, and some metals' were off by as large a share or more. A small shift whose initial- and final-state parts nearly cancel can be off by a larger one. A member with unlike atoms of an element gives the sort that its note names. Unless the quantity names an element, that atom can be of another element from one member to the next, as the one that binds comes first. Outside metals each face has its own zero, its vacuum level, so a change of binding energy between faces includes that of their potentials, and spectra wouldn't show it as it stands. Members can differ in their site and coverage, and their own records have the known errors."], "members": [{"member": "bare monoclinic HfO₂(-111)", "note": "4f7/2 of surface Hf bonded to 6 O, and to N of the species; its sort is unchecked against measurements", "r²SCAN": -0.12, "HSE06": -0.1, "PBEsol": -0.11}, {"member": "fluorinated monoclinic HfO₂(-111), with 18.3 F per nm²", "note": "4f7/2 of surface Hf bonded to 5 F and O, and to N of the species; its sort is unchecked against measurements", "r²SCAN": 1.17, "HSE06": 1.2, "PBEsol": 1.13}, {"member": "hydroxylated monoclinic HfO₂(-111), with 2.3 terminal OH and 2.3 bridging OH per nm²", "note": "4f7/2 of surface Hf bonded to 6 O, and to N of the species; its sort is unchecked against measurements", "r²SCAN": 0.21, "HSE06": 0.24, "PBEsol": 0.19}], "agreement": {"margin": 0.1, "all methods": {"on_each_member's_sign": {"agree": 2, "disagree": 0, "too_close_to_tell": 1}, "on_each_pair's_order": {"agree": 3, "disagree": 0}}, "HSE06 against r²SCAN": {"on_each_member's_sign": {"agree": 2, "disagree": 0, "too_close_to_tell": 1}, "on_each_pair's_order": {"agree": 3, "disagree": 0}, "mean_difference": 0.0267, "mean_absolute_difference_as_percent_of_the_mean_size": 5.3, "mean_absolute_difference_in_changes_between_members_as_percent_of_their_mean_size": 0.8}, "PBEsol against r²SCAN": {"on_each_member's_sign": {"agree": 3, "disagree": 0}, "on_each_pair's_order": {"agree": 3, "disagree": 0}, "mean_difference": -0.0167, "mean_absolute_difference_as_percent_of_the_mean_size": 4.7, "mean_absolute_difference_in_changes_between_members_as_percent_of_their_mean_size": 3.9}}}]}